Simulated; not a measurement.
{"property": "core-level binding energies and their shifts (XPS)", "surface": "α-cristobalite SiO₂(101) with 4.9 single silanols per nm²", "species": "Hhfac (hexafluoroacetylacetone (enol)), adsorbed whole. No atom of it is within bonding distance of the surface. It accepts 3 hydrogen bonds.", "structure_from": "r²SCAN+rVV10 in our DFT code relaxed it, after a search with a learned potential. It's the lowest structure found in which the adsorbate stays whole, and its reactions, which may lead lower, weren't searched for. In that functional it lies at -0.74 eV from the clean slab and the free adsorbate.", "series": ["Core levels after adsorption of the β-diketones on α-cristobalite SiO₂(101) with 4.9 single silanols per nm², changing the end groups", "Core levels after adsorption of Hhfac on hydroxylated crystalline oxides, changing the oxide", "Core levels after adsorption of Hhfac on hydroxylated SiO₂, changing its form and face", "Core levels after adsorption of Hhfac on the metals, nitrides and oxides that meet in selective deposition, changing the surface", "Core levels after adsorption of Hhfac on α-cristobalite SiO₂(101), changing how the surface is ended"], "slab": "The slab was cut from the bulk crystal, with two sheets of tetrahedra. Its lowest layers are held at the bulk's places, and their cut bonds are capped with H. Its top was annealed with the learned potential PET-MAD-S 1.6, and r²SCAN+rVV10 then chose among several forms. Here its cell has 66 O, 32 Si, 18 H, 5 C and 6 F in all, on 1.63 nm², which makes 0.61 of the added species per nm².", "definition": "A binding energy is the energy that takes one electron out of that atom's core shell, with the other electrons relaxed and the nuclei held, as in the main line of an X-ray photoelectron spectrum (XPS). It counts from the clean face's vacuum level, with the substrate's own lines held where they are on the clean face, as spectra are aligned in practice. A measured spectrum counts from the sample's Fermi level, and so lies several eV lower, so it's the distances between the lines here, the substrate's included, that compare with one. A shift is this line less the other, so that a positive one is a higher binding energy. Its initial-state part is the change in the depth of the shell's Kohn–Sham level without a hole, and its final-state part is the rest, which is negative where the hole is better screened. Satellites, multiplets and vibrations are left out.", "method": "Plane-wave PAW DFT in VASP 6.6.1, in r²SCAN, HSE06 and PBEsol, all on that one structure, with a cutoff of 450 eV, real-space projectors, Gaussian smearing of 0.05 eV, the Γ point, and the Coulomb kernel cut off across the vacuum. The PAW files are O, Si_GW, H, C and F. Each energy is the difference of two self-consistent total energies, with and without the hole (ΔSCF). The hole is spherical and has no spin, and the rest of the core is frozen. The runs have no spin. The electron leaves the slab. Our own classical correction turns the thin slab, with a hole in every cell, into a thick solid with one hole. It treats the hole as a charge in a layered dielectric (after Komsa and Pasquarello, Phys. Rev. Lett. 110, 095505, 2013), whose permittivity is the slab's own answer to a field in r²SCAN. With a hole the bands' fillings are held, with few or no empty bands, so VASP's warnings of too few bands and of their order are expected. The energy is minimised until a step gains under 3 meV, or for at most 16 steps (twice, if those still gain over 30), in PBEsol from the ground state's orbitals, and then in each other functional from the last one's. That aims at the state which grows out of the ground state, though where the hole pulls an empty level down, electrons can drift into it. Charges are Bader's, from critic2, and count the hole's own. They're only a rough guide to a shift, since a hole makes its atom's basin swell, and the border between two atoms of one element moves easily. So a species' gain of Bader electrons overstates what the hole draws from the slab, most of all where its atom is bonded to the surface. A bond here is a distance within about 0.4 Å of the sum of two covalent radii.", "scale": "The calculation gives only differences, so each functional is made to match one measured line of each element, which no shift depends on: F 1s at 694.31 eV in HF gas (as given by Beach, 1985); O 1s at 539.9 eV in H2O gas (as given by Ozaki et al., 2016); C 1s at 290.84 eV in CH4 gas (as given by Wang and Chong, 2025); Si 2p3/2 at 107.1 eV in SiH4 gas (our estimate from the 107.3 eV that Ozaki et al., 2016 give for Si 2p, which we take for the doublet's centre).", "known_errors": "Our lab check was on OH, water and small molecules on oxides, half of them on TiO₂. r²SCAN missed 14 measured shifts between two lines of one element in one sample by 0.30 eV on average, or 11% of their mean size (HSE06 by 0.31 eV and PBEsol by 0.29 eV), and by 1.1 at most, and had the right sign in 14 of the 14 of 0.2 eV or more. It missed 4 distances between lines of unlike elements by 0.34 eV on average, or 0.16% (HSE06 by 0.26 eV and PBEsol by 0.53 eV), and by 0.5 at most. That met our own marks. It had no case like this one, with such a species on this sort of substrate, so these values' errors may be larger. On the molecules by which we chose the PAW files, r²SCAN's shifts differed on average from those of all-electron PySCF, whose whole core relaxes, by 0.03 eV for F (3%; 8 molecules; 0.01 eV in the final-state part alone), 0.03 eV for O (2%; 8 molecules; 0.05 eV in the final-state part alone), 0.05 eV for C (1%; 10 molecules; 0.03 eV in the final-state part alone) and 0.18 eV for Si (7%; 6 molecules; 0.11 eV in the final-state part alone). In tests on a few insulators and semiconductors, a line moved by 0.03 eV on average and 0.16 at most with the holes twice as far apart, at the same coverage (21 holes, in PBEsol); by 0.03 eV on average and 0.10 at most with a thicker slab (9 holes, in PBEsol); by 0.01 eV on average and 0.08 at most with a finer k-mesh (15 holes, in PBEsol); by 0.03 eV on average and 0.13 at most with a cutoff of 600 eV and exact projectors (9 holes, in r²SCAN). Between our thin slabs of one compound, the distance of the substrate's own lines from each other varies by up to about 0.4 eV (0.7 in SrTiO₃). No shift of a surface species from a free molecule was checked against measurements, and such a one also has the error of the face's vacuum level. The lines are for this coverage, and include the field of the species in the other cells. In three PBEsol tests outside metals, a quarter of the coverage moved a line by 0.14 to 0.37 eV, or 14 to 27% of the species' change to the vacuum level. A line also depends on its structure: bonds 0.02 Å shorter moved one molecule's Hf 4f by 0.22 eV.", "substrate": {"about": "Its own lines are of a hole on one atom near the clean slab's middle, which is only 4 Å under its outermost atoms, moved by their initial-state shifts to the mean of that element's atoms there.", "binding_energy_eV": {"Si 2p3/2": {"r²SCAN": 108.64, "HSE06": 108.69, "PBEsol": 108.4}, "O 1s": {"r²SCAN": 537.97, "HSE06": 537.95, "PBEsol": 537.94}}, "electronic_permittivity_in_the_slab's_middle_in_r²SCAN": 2.2, "change_of_the_vacuum_level_from_the_clean_face's_in_r²SCAN_eV": -0.4}, "lines": [{"line": "F 1s", "atom": "F1", "which_is": "F in Hhfac (which has no bond to the surface), bonded to C", "atoms_like_it_with_itself": 6, "bond_lengths_ang": {"C": [1.34]}, "height_over_the_clean_face's_outermost_heavy_atom_ang": 3.0, "binding_energy_eV": {"r²SCAN": 694.49, "HSE06": 694.56, "PBEsol": 694.42}, "shifts": [{"from": "free Hhfac's F bonded to C (the mean of 6 such atoms, at 694.49 eV in r²SCAN, which lie from 694.41 to 694.63)", "eV": {"r²SCAN": 0.01, "HSE06": 0.02, "PBEsol": -0.03}, "initial-state_part_in_r²SCAN_eV": 0.54, "final-state_part_in_r²SCAN_eV": -0.53}], "in_r²SCAN": {"bader_charge_without_and_with_the_hole_e": [-0.66, 0.07], "species'_gain_of_bader_electrons_with_the_hole": 0.04, "range_of_the_like_atoms'_initial-state_shifts_from_this_one_eV": [-0.05, 0.13], "correction_for_the_hole's_images_already_included_eV": 2.35}}, {"line": "O 1s", "atom": "O2", "which_is": "O in Hhfac (which has no bond to the surface), bonded to H and C", "atoms_like_it_with_itself": 1, "bond_lengths_ang": {"H": [1.01], "C": [1.31]}, "hydrogen_bonds": ["accepted from O, 2.09 Å from the H", "donated to O, 1.64 Å from the H"], "height_over_the_clean_face's_outermost_heavy_atom_ang": 1.0, "binding_energy_eV": {"r²SCAN": 540.51, "HSE06": 540.51, "PBEsol": 540.43}, "shifts": [{"from": "the substrate's own line", "eV": {"r²SCAN": 2.54, "HSE06": 2.56, "PBEsol": 2.49}, "initial-state_part_in_r²SCAN_eV": 2.56, "final-state_part_in_r²SCAN_eV": -0.02}, {"from": "free Hhfac's O bonded to H and C", "eV": {"r²SCAN": 0.08, "HSE06": 0.09, "PBEsol": 0.03}, "initial-state_part_in_r²SCAN_eV": 0.85, "final-state_part_in_r²SCAN_eV": -0.77}], "in_r²SCAN": {"bader_charge_without_and_with_the_hole_e": [-1.24, null], "species'_gain_of_bader_electrons_with_the_hole": 0.07, "correction_for_the_hole's_images_already_included_eV": 2.23}}, {"line": "C 1s", "atom": "C3", "which_is": "C in Hhfac (which has no bond to the surface), bonded to O and 2 C", "atoms_like_it_with_itself": 2, "bond_lengths_ang": {"O": [1.31], "C": [1.36, 1.52]}, "height_over_the_clean_face's_outermost_heavy_atom_ang": 1.9, "doubt": "Its energy was slow to settle, probably as electrons drifted into a level that the hole pulls down. So every functional's value may include some or all of that transfer, and a measured line may be split, or lie higher. ", "binding_energy_eV": {"r²SCAN": 294.21, "HSE06": 294.41, "PBEsol": 294.11}, "shifts": [{"from": "free Hhfac's C bonded to O and 2 C (the one at 294.33 eV in r²SCAN, 1.31, 1.36 and 1.52 Å from its heavy neighbours)", "eV": {"r²SCAN": -0.11, "HSE06": -0.08, "PBEsol": -0.15}, "initial-state_part_in_r²SCAN_eV": 0.65, "final-state_part_in_r²SCAN_eV": -0.76}], "in_r²SCAN": {"bader_charge_without_and_with_the_hole_e": [0.59, -0.43], "species'_gain_of_bader_electrons_with_the_hole": 0.11, "range_of_the_like_atoms'_initial-state_shifts_from_this_one_eV": [0.0, 0.08], "correction_for_the_hole's_images_already_included_eV": 2.26}}, {"line": "O 1s", "atom": "O4", "which_is": "O in Hhfac (which has no bond to the surface), bonded to C", "atoms_like_it_with_itself": 1, "bond_lengths_ang": {"C": [1.24]}, "hydrogen_bonds": ["accepted from O, 2.00 Å from the H", "accepted from O, 1.64 Å from the H"], "height_over_the_clean_face's_outermost_heavy_atom_ang": 1.3, "binding_energy_eV": {"r²SCAN": 538.91, "HSE06": 538.93, "PBEsol": 538.91}, "shifts": [{"from": "the substrate's own line", "eV": {"r²SCAN": 0.94, "HSE06": 0.98, "PBEsol": 0.96}, "initial-state_part_in_r²SCAN_eV": 1.45, "final-state_part_in_r²SCAN_eV": -0.51}, {"from": "free Hhfac's O bonded to C", "eV": {"r²SCAN": 0.01, "HSE06": 0.02, "PBEsol": -0.04}, "initial-state_part_in_r²SCAN_eV": 0.75, "final-state_part_in_r²SCAN_eV": -0.74}], "in_r²SCAN": {"bader_charge_without_and_with_the_hole_e": [-1.16, -0.7], "species'_gain_of_bader_electrons_with_the_hole": 0.08, "correction_for_the_hole's_images_already_included_eV": 2.25}}, {"line": "C 1s", "atom": "C5", "which_is": "C in Hhfac (which has no bond to the surface), bonded to 3 F and C", "atoms_like_it_with_itself": 2, "bond_lengths_ang": {"F": [1.33, 1.34, 1.35], "C": [1.54]}, "height_over_the_clean_face's_outermost_heavy_atom_ang": 2.8, "binding_energy_eV": {"r²SCAN": 298.78, "HSE06": 299.07, "PBEsol": 298.54}, "shifts": [{"from": "free Hhfac's C bonded to 3 F and C (the one at 298.76 eV in r²SCAN, 1.32, 1.34, 1.35 and 1.54 Å from its heavy neighbours)", "eV": {"r²SCAN": 0.02, "HSE06": 0.03, "PBEsol": -0.01}, "initial-state_part_in_r²SCAN_eV": 0.62, "final-state_part_in_r²SCAN_eV": -0.6}], "in_r²SCAN": {"bader_charge_without_and_with_the_hole_e": [1.88, 0.92], "species'_gain_of_bader_electrons_with_the_hole": 0.05, "range_of_the_like_atoms'_initial-state_shifts_from_this_one_eV": [0.0, 0.23], "correction_for_the_hole's_images_already_included_eV": 2.34}}, {"line": "C 1s", "atom": "C6", "which_is": "C in Hhfac (which has no bond to the surface), bonded to H and 2 C", "atoms_like_it_with_itself": 1, "bond_lengths_ang": {"H": [1.08], "C": [1.36, 1.43]}, "height_over_the_clean_face's_outermost_heavy_atom_ang": 2.4, "binding_energy_eV": {"r²SCAN": 291.76, "HSE06": 291.82, "PBEsol": 291.74}, "shifts": [{"from": "free Hhfac's C bonded to H and 2 C", "eV": {"r²SCAN": -0.03, "HSE06": -0.02, "PBEsol": -0.07}, "initial-state_part_in_r²SCAN_eV": 0.61, "final-state_part_in_r²SCAN_eV": -0.64}], "in_r²SCAN": {"bader_charge_without_and_with_the_hole_e": [0.13, -1.2], "species'_gain_of_bader_electrons_with_the_hole": 0.06, "correction_for_the_hole's_images_already_included_eV": 2.29}}], "agreement_of_the_functionals": {"shifts_whose_sign_they_agree_on": 2, "shifts_whose_sign_they_disagree_on": 0, "other_shifts_within_0.1_eV_of_zero_in_one_or_more": 6, "their_mean_span": "0.06 eV, or 12% of the shifts' mean size"}, "clean_face's_top_atoms'_binding_energies_in_r²SCAN_eV": ["O bonded to H and Si, 0.3 Å deep: 538.52", "O bonded to 2 Si, 1.3 Å deep: 538.13", "O bonded to 2 Si, 1.9 Å deep: 538.04", "O bonded to 2 Si, 2.9 Å deep: 537.98"], "structure": {"about": "In Å, with z along the outward normal. The atoms with lines are numbered, and the rest of the species and the slab's nearest atoms follow.", "cell_ang": [[12.857, 0.0, 0.0], [-2.052, 12.692, 0.0], [0.0, 0.0, 23.0]], "atoms": ["F1 0.00 0.00 0.00", "O2 0.90 4.45 -1.97", "C3 1.55 3.68 -1.13", "O4 -1.02 2.83 -1.67", "C5 -0.89 0.98 -0.15", "C6 1.04 2.56 -0.57", "C -0.30 2.19 -0.90", "C 2.95 4.19 -0.83", "F 3.52 3.50 0.15", "F 2.89 5.48 -0.47", "F 3.72 4.11 -1.92", "F -1.27 1.39 1.08", "F -1.96 0.50 -0.77", "H 1.63 1.96 0.11", "H 0.00 4.03 -2.11", "H -2.83 3.14 -2.44", "H 1.83 6.21 -2.63", "H -2.34 0.17 -2.85", "H 5.72 5.81 -2.84", "O 0.33 0.37 -2.93", "O -3.19 0.12 -3.30", "O -3.50 3.66 -2.90", "O 6.17 3.33 -3.28", "O 2.23 6.66 -3.38", "H 0.56 -0.57 -2.87", "O 2.98 4.48 -4.79", "O -1.84 5.27 -4.27", "O -0.73 1.94 -4.72", "O 0.62 5.40 -5.16", "Si 2.13 5.85 -4.80", "O 1.85 2.11 -4.28", "O 5.89 6.76 -2.88"]}, "run_times": ["the ground state of a slab in VASP, in PBEsol and then r²SCAN and then HSE06, with its answer to a field (127 atoms): 1,597 s on 16 vCPUs (AMD EPYC).", "a core hole of a slab in VASP, in PBEsol and then r²SCAN and then HSE06, 6 runs (127 atoms): 712 to 1,426 s each on 16 vCPUs (AMD EPYC, Intel Xeon)."]}